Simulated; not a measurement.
{"formula": "NbC", "space_group": "Fm-3m", "property": "vacancy", "of": {"defect": "Nb vacancy", "charge": 0}, "method": {"name": "r²SCAN supercell, relaxed in a fixed cell", "program": "dft", "known_error": "In 25 pure metals the vacancy's energy was 0.3 eV from the measured one on average and up to 1.1 eV off; no alloy or metallic compound was checked, and of magnetic compounds only two oxides, whose O vacancies were 0.3 and 0.9 eV too high."}, "notes": ["It is in a supercell of 54 atoms that repeats every 9.5 Å.", "In the compound the chemical potential of Nb is at most its element's, and wherever it is lower, the vacancy costs less by as much."], "caution": "Some of these results are doubtful; see the notes after them.", "values": {"formation_energy_with_its_atom_put_in_its_element_eV": 4.2, "the_same_with_no_atom_moved_eV": 4.89, "element_as": "bcc Nb (space group Im-3m)", "change_of_net_moment_muB": 0.0}, "structure": {"cell": {"a": 4.482}, "sites": [["Nb", "4a", 0, 0, 0], ["C", "4b", 0.5, 0.5, 0.5]], "relaxed_in": "r²SCAN", "starting_structure": "a measured one from the Crystallography Open Database"}, "ground_state": {"method": "r²SCAN", "program": "dft", "energy_above_hull_meV_per_atom": 7, "magnetic_order": "none"}, "notes_on_the_results": {"notes": ["The energy with no atom moved is rough, since it adds the gain by relaxing as found on the relaxation's coarser k-points.", "Relaxing moves the nearest atoms: 6 C by 0.04 Å outwards.", "The final run's finer k-points raised the vacancy's energy by 0.27 eV, which is included. The vacancy is set against the supercell relaxed without it, which lies 0.03 eV above the undistorted crystal. A learned potential (PET-OMat) gave DFT its first guess, and found no other low minimum by pushing the atoms around this vacancy. A further starting structure for DFT had two opposite C inside the vacancy as a dimer, which published calculations find lowest in rock-salt carbides of Ti, Zr, Hf and V, though not of Nb or Ta (Smirnova et al., arXiv:2310.04841). That gave no lower form. Also relaxed: the same site from a starting structure with a dimer, 2.96 eV higher (its largest move is C's 2.36 Å and its shortest new contact is C–C at 1.48 Å). That comparison is only on the relaxation's coarser k-points."]}, "run_times": {"this_property": ["The learned potential PET-OMat, relaxations of a supercell with a vacancy (53 atoms, 1 defect position): 25 s on 16 vCPUs (AMD EPYC).", "r²SCAN relaxation in a fixed cell, 3 runs (3×3×3 k-mesh): from 13 s (53 atoms, 4 steps) to 21 s (53 atoms, 7 steps) on 16 vCPUs (AMD EPYC), summing to 49 s.", "r²SCAN single point, 6 runs: from 13 s (53 atoms, 3×3×3 k-mesh, spin-polarised) to 36 s (53 atoms, 6×6×6 k-mesh) on 16 vCPUs (AMD EPYC), summing to 2.2 min.", "r²SCAN single point, 3 runs: from 4 s (2 atoms, 9×9×9 k-mesh) to 24 s (53 atoms, 3×3×3 k-mesh) on 4 vCPUs (AMD EPYC), summing to 33 s.", "Together these used 57 vCPU-minutes.", "Its runs, timed or not, include those on the perfect crystal, but not any shared ones behind its element's energy."]}}